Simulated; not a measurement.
{"formula": "CsCaInO3", "space_group": "Cmcm", "property": "relaxed structure and formation energy", "method": {"name": "r²SCAN", "program": "dft", "known_error": "On oxides and halides in our tests, it missed measured formation enthalpies by 0.07 eV per atom and volumes by 1% on average. Its competing phases and elements may have used any of our builds. Put on one zero, their energies agreed within 0.13 meV per atom in nine of ten, but about one magnetic run in fifty ended in another state."}, "notes": ["A learned potential took the relaxation's first steps, and DFT finished it. No distortion of lower symmetry was looked for, except any that an order of spins or orbitals brings, so the crystal may be unstable against one.", "The hull is built from a list of measured and predicted phases of these elements, in the same method. Most of those were relaxed by a learned potential and then loosely by DFT, which in a few left the potential's cell as it was.", "A label such as O1 counts that element's sites, in the structure's order.", "The formation energy is relative to bcc Cs, fcc Ca, tetragonal In and O₂ molecules.", "Our list of phases has no other structure of this formula, so none was compared.", "The gap in r²SCAN is typically 20 to 30% too narrow, by our tests."], "structure": {"cell": {"a": 6.051, "b": 11.569, "c": 6.027}, "sites": [["Cs", "4c", 0, 0.2468, 0.25], ["Ca", "4c", 0, 0.9266, 0.25], ["In", "4c", 0, 0.5606, 0.25], ["O", "4c", 0, 0.737, 0.25], ["O", "8e", 0.2635, 0, 0]], "relaxed_in": "r²SCAN", "before_relaxation": {"source": "a calculated one from the Alexandria database", "space_group": "Cmcm", "cell": {"a": 6.112, "b": 11.747, "c": 6.094}, "sites": [["Cs", "4c", 0, 0.2479, 0.25], ["Ca", "4c", 0, 0.9262, 0.25], ["In", "4c", 0, 0.5616, 0.25], ["O", "4c", 0, 0.7378, 0.25], ["O", "8e", 0.2623, 0, 0]]}}, "values": {"formation_energy_eV_per_atom": -2.19, "energy_above_hull_meV_per_atom": 2, "cohesive_energy_eV_per_atom": 4.47, "band_gap_eV": 2.75, "gap_is_direct": true, "least_direct_gap_eV": 2.75, "density_g_per_cm3": 5.29, "volume_Å3_per_atom": 17.58, "magnetic_order": "none", "dimensions_of_bonding": 3, "is_polar": false, "nearest_neighbours_Å": {"In–O": 2.04, "Ca–O": 2.19, "Cs–O": 3.02}, "neighbours": {"Cs": "12 O (4 at 3.02 to 3.03 and 8 at 3.59 to 3.60 Å) [distorted CsO₁₂ cuboctahedron]", "Ca": "5 O (1 at 2.19 and 4 at 2.35 Å) [CaO₅ square pyramid]", "In": "5 O (1 at 2.04 and 4 at 2.19 Å) [InO₅ square pyramid]", "O1": "1 In at 2.04 Å, 1 Ca at 2.19 Å and 4 Cs (2 at 3.02 and 2 at 3.03 Å)", "O2": "2 In at 2.19 Å, 2 Ca at 2.35 Å and 4 Cs (2 at 3.59 and 2 at 3.60 Å)"}, "shortest_distances_of_other_pairs_Å": {"In–In": 3.32, "Ca–In": 3.4, "Ca–Ca": 3.46, "Cs–Ca": 3.62, "Cs–In": 3.63}, "lowest_mixture_of_other_formulas": [{"formula": "CsIn3O5", "space_group": "Pnma", "share_of_atoms": 0.375, "formation_energy_eV_per_atom": -1.796, "structure_is_from": "the Materials Project"}, {"formula": "CaO", "space_group": "Fm-3m", "share_of_atoms": 0.333, "formation_energy_eV_per_atom": -3.219, "structure_is_from": "the Materials Project"}, {"formula": "Cs3InO3", "space_group": "P2_1/c", "share_of_atoms": 0.292, "formation_energy_eV_per_atom": -1.528, "structure_is_from": "the Materials Project"}], "energy_above_that_mixture_meV_per_atom": 2}, "notes_on_the_results": {"notes": ["Through its 5 O, Ca shares edges with 2 Ca and 2 In, and corners with 5 In. Through its 5 O, In shares edges with 2 Ca and 2 In, and corners with 5 Ca. That count leaves out Cs.", "No moments survive from a start with parallel spins.", "The band gap is direct, at Γ. The valence bands are as high at the zone-boundary point k = (0, 1, 0), to within 0.01 eV. Here k is in the reciprocal axes of the conventional cell."]}, "run_times": {"relaxation_and_ground_state": ["The learned potential PET-MAD, first guess at the structure, which DFT may not use (12 atoms): 15 s on 4 vCPUs (AMD EPYC).", "r²SCAN single point, 2 runs (12 atoms): 15 s (200 k-points) and 20 s (48 k-points, spin-polarised) on 4 vCPUs (Intel Xeon).", "r²SCAN relaxation (12 atoms, 48 k-points, 4 steps): 13 s on 4 vCPUs (Intel Xeon).", "r²SCAN single point with band energies, 2 runs (12 atoms, 48 k-points): 15 s (bands at 17 k-points) and 21 s (bands at 58 k-points) on 4 vCPUs (Intel Xeon).", "Together these used 6.6 vCPU-minutes."]}}